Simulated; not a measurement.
{"formula": "Sr4NiFe3O12", "space_group": "Im-3m", "property": "relaxed structure and formation energy", "method": {"name": "r²SCAN+U (U = 2.4 eV on Ni and 2.5 eV on Fe)", "program": "dft", "known_error": "On oxides and halides with a U in our tests, it missed measured formation enthalpies by 0.03 eV per atom and volumes by 1% on average. Its competing phases and elements may have used any of our builds. Put on one zero, their energies agreed within 0.13 meV per atom in nine of ten, but about one magnetic run in fifty ended in another state."}, "notes": ["A learned potential took the relaxation's first steps, and DFT finished it. No distortion of lower symmetry was looked for, except any that an order of spins or orbitals brings, so the crystal may be unstable against one.", "The hull is built from a list of measured and predicted phases of these elements, in the same method. Most of those were relaxed by a learned potential and then loosely by DFT, which in a few left the potential's cell as it was.", "The energies of the metals with a U, and of O₂, F₂ and Cl₂, each have a shift that is fitted to measured formation enthalpies.", "The states at the Fermi level are averaged over about 0.1 eV.", "A label such as O1 counts that element's sites, in the structure's order.", "The formation energy is relative to fcc Sr (ferromagnetic in r²SCAN, unlike the real metal; the moments lower that metal by about 8 meV per Sr atom), Ni's fitted energy, Fe's fitted energy and O₂'s fitted energy.", "Our list of phases has no other structure of this formula, so none was compared.", "r²SCAN+U can choose the wrong magnetic order, or give one to a crystal that really has none."], "caution": "Some of these results are doubtful; see the notes after them.", "structure": {"cell": {"a": 7.667}, "sites": [["Sr", "8c", 0.25, 0.25, 0.25], ["Ni", "2a", 0, 0, 0], ["Fe", "6b", 0, 0.5, 0.5], ["O", "12d", 0.25, 0, 0.5], ["O", "12e", 0.2556, 0, 0]], "relaxed_in": "r²SCAN+U (U = 2.4 eV on Ni and 2.5 eV on Fe)", "before_relaxation": {"source": "a calculated one from the Alexandria database", "space_group": "Im-3m", "cell": {"a": 7.808}, "sites": [["Sr", "8c", 0.25, 0.25, 0.25], ["Ni", "2a", 0, 0, 0], ["Fe", "6b", 0, 0.5, 0.5], ["O", "12d", 0.25, 0, 0.5], ["O", "12e", 0.2549, 0, 0]]}}, "values": {"formation_energy_eV_per_atom": -2.121, "energy_above_hull_meV_per_atom": 23, "band_gap_eV": 0.0, "states_at_fermi_level_per_eV_per_atom": 0.22, "unenhanced_sommerfeld_coefficient_mJ_per_K2_per_mol_of_atoms": 0.53, "density_g_per_cm3": 5.66, "volume_Å3_per_atom": 11.27, "magnetic_order": "ferromagnetic", "kind_of_order_is_decided_in_this_method": true, "net_moment_μB_per_formula_unit": 12.19, "dimensions_of_bonding": 3, "is_polar": false, "nearest_neighbours_Å": {"Fe–O": 1.87, "Ni–O": 1.96, "Sr–O": 2.71}, "neighbours": {"Sr": "12 O at 2.71 Å [SrO₁₂ cuboctahedron]", "Ni": "6 O at 1.96 Å [NiO₆ octahedron]", "Fe": "6 O (2 at 1.87 and 4 at 1.92 Å) [FeO₆ octahedron]", "O1": "2 Fe at 1.92 Å (180° apart) and 4 Sr at 2.71 Å", "O2": "1 Fe at 1.87 Å, 1 Ni at 1.96 Å (Fe–O–Ni 180°) and 4 Sr at 2.71 Å"}, "shortest_distances_of_other_pairs_Å": {"Sr–Ni": 3.32, "Sr–Fe": 3.32, "Sr–Sr": 3.83, "Ni–Fe": 3.83, "Fe–Fe": 3.83}, "lowest_mixture_of_other_formulas": [{"formula": "SrFeO3", "space_group": "Pm-3m", "share_of_atoms": 0.75, "formation_energy_eV_per_atom": -2.236, "structure_is_from": "the Materials Project"}, {"formula": "SrNiO3", "space_group": "Pnma", "share_of_atoms": 0.25, "formation_energy_eV_per_atom": -1.87, "structure_is_from": "our own calculations"}], "energy_above_that_mixture_meV_per_atom": 23}, "notes_on_the_results": {"notes": ["Through its 12 O, Sr shares faces with 6 Sr, 2 Ni and 6 Fe, and corners with 12 Sr. Through its 6 O, Ni shares faces with 8 Sr, and corners with 6 Fe. Through its 6 O, Fe shares faces with 8 Sr, and corners with 2 Ni and 4 Fe (Fe–O–Fe 180°).", "Occupations of the d shells' natural orbitals, out of 1 for each spin, with U = 2.5 eV on Fe and 2.4 eV on Ni: Ni, majority 1.00 × 3, 0.86 × 2 and minority 0.99 × 3, 0.22 × 2; Fe, majority 1.00 × 3, 0.85, 0.82 and minority 0.32, 0.29, 0.20 × 2, 0.19.", "The electrons with a U may settle in several states, and this is the lowest that a search found in this cell.", "The crystal comes out as a metal with its U, which suits insulators: a U favours moments, and an order of charges or orbitals that would open a gap can be missed."]}, "run_times": {"relaxation_and_ground_state": ["The learned potential PET-OMat, first guess at the structure, which DFT may not use (20 atoms): 10 s on 4 vCPUs (Intel Xeon).", "r²SCAN+U single point, 20 runs (20 atoms, spin-polarised): from 8 s (3×3×3 k-mesh, light settings) to 94 s (4×4×4 k-mesh) on 4 vCPUs, summing to 9.4 min.", "r²SCAN+U single point, 9 runs (spin-polarised): from 13 s (40 atoms, 54 k-points, light settings) to 75 s (80 atoms, 100 k-points) on 16 vCPUs (AMD EPYC), summing to 4.4 min.", "r²SCAN+U search for the lowest filling of the orbitals, 2 runs (20 atoms, 3×3×3 k-mesh, spin-polarised, light settings): 34 s to 1.9 min each on 4 vCPUs.", "r²SCAN+U relaxation, 3 runs (spin-polarised): from 15 s (20 atoms, 6×6×6 k-mesh, 5 steps) to 97 s (80 atoms, 75 k-points, 6 steps) on 16 vCPUs (AMD EPYC), summing to 2.8 min.", "r²SCAN+U single point (20 atoms, 5×5×5 k-mesh, light settings): 12 s on 4 vCPUs (AMD EPYC).", "r²SCAN+U single point with band energies, 2 runs (20 atoms, 8×8×8 k-mesh, spin-polarised): 14 s (bands at 4 k-points) and 17 s (bands at 50 k-points) on 16 vCPUs (AMD EPYC).", "Together these used 2.9 vCPU-hours."]}}